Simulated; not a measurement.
{"formula": "C6H4CdN6O8Pb2", "space_group": "C2/c", "property": "refractive index and optical absorption", "method": {"name": "r²SCAN+rVV10 by independent particles, moved to HSE06's gap, without excitons, local fields, phonons or spin–orbit coupling", "program": "dft", "known_error": "In our tests on 54 crystals with direct gaps over 1.2 eV, it missed the refractive index measured below the gap by 3% on average, while Abbe numbers were about a quarter too high, and absorption near the edge was often only half the measured."}, "notes": ["Local fields, which are strong in a molecule or a molecular ion, would lower the index most along its bonds, and can halve the birefringence, though they hardly changed a carbonate's. If p, d or f levels of Pb form a band edge, spin–orbit coupling mixes them, which can brighten a weak or forbidden transition, though not one that parity forbids, and can shrink the spread between polarisations.", "The onsets share the error of HSE06's gap. In our tests on 56 compounds of Tl, Pb or Bi, HSE06 without spin–orbit coupling missed the measured gap by 0.5 eV on average, and was usually too wide.", "The remaining notes are on the crystal's structure and ground state.", "The gap in r²SCAN+rVV10 is typically 20 to 30% too narrow, by our tests.", "With spin–orbit coupling a gap in r²SCAN+rVV10 is usually too narrow, so it needn't be nearer the real one than the gap without."], "caution": "Some of these results are doubtful; see the notes after them.", "structure": {"cell": {"a": 15.945, "b": 6.865, "c": 11.97, "beta": 118.97}, "sites": [["Pb", "8f", 0.056, 0.2108, 0.1096], ["Cd", "4e", 0, 0.7608, 0.25], ["C", "8f", 0.1517, 0.4829, 0.9538], ["C", "8f", 0.1781, 0.0166, 0.459], ["C", "8f", 0.228, 0.3699, 0.8421], ["O", "8f", 0.0413, 0.1363, 0.6056], ["O", "8f", 0.08, 0.4993, 0.9696], ["O", "8f", 0.1002, 0.0723, 0.367], ["O", "8f", 0.2247, 0.285, 0.7469], ["N", "8f", 0.1456, 0.3987, 0.8486], ["N", "8f", 0.1845, 0.0751, 0.0616], ["N", "8f", 0.2389, 0.4524, 0.5466], ["H", "8f", 0.1052, 0.1943, 0.6386], ["H", "8f", 0.242, 0.3925, 0.6274]], "relaxed_in": "r²SCAN+rVV10", "starting_structure": "a measured one from the Crystallography Open Database"}, "values": {"refractive_index_at_long_wavelengths": 1.92, "electronic_permittivity": 3.7, "refractive_index_at_589_nm": 1.97, "refractive_index_at_589_nm_by_polarisation": {"along b": 1.81, "perpendicular to the ab plane": 2.01, "along a": 2.07}, "birefringence_at_long_wavelengths": 0.242, "birefringence_at_589_nm": 0.264, "abbe_number": 31, "onset_of_direct_absorption_at_1_per_μm_eV": 5.25, "onset_above_band_gap_eV": 0.15, "onset_of_direct_absorption_at_10_per_μm_eV": 5.58, "direct_absorption_at_589_nm_per_μm": 0, "efficiency_of_an_ideal_solar_cell_0.5_μm_thick_by_direct_absorption_percent": 0.0}, "ground_state": {"method": "r²SCAN+rVV10", "program": "dft", "energy_above_hull_meV_per_atom": 0, "magnetic_order": "none"}, "notes_on_the_results": {"notes": ["Every transition is moved up by 0.88 eV, which makes the least direct gap 5.10 eV, as in HSE06. That is also its band gap, to within 0.02 eV.", "The transition across r²SCAN+rVV10's least direct gap, at Γ, is forbidden or nearly so: its Kane energy 2|p|²/m is under 0.01 eV. The first transition at that point whose mean Kane energy is 1 eV or more lies 0.86 eV higher.", "Some polarisation reaches 1 per μm at 5.22 eV, and at 5.38 eV all of them do, a spread of 0.16 eV. The first polarisation lies perpendicular to the ab plane and the last at 17° from a, 73° apart.", "Up to 12 eV, the mean ε₂, smoothed by 0.1 eV, has a peak of 7.7 at 6.6 eV.", "Spin–orbit coupling, which is left out, narrows the least direct gap by 0.18 eV, and may move the onsets by as much.", "The remaining notes are on the crystal's structure and ground state.", "The ground state's band edges weren't searched for again with spin–orbit coupling, so its gap with that may be too wide."]}, "run_times": {"this_property": ["HSE06 single point with band energies (54 atoms, 12 k-points, bands at 5 k-points): 50 s on 16 vCPUs (AMD EPYC).", "r²SCAN+rVV10 single point with independent-particle optics (54 atoms, 30 k-points, 290 bands, k·p interpolation between the k-points): 50 s on 16 vCPUs (AMD EPYC).", "r²SCAN+rVV10 single point with independent-particle optics (54 atoms, 30 k-points, 1 k-point for the optics, 84 empty bands): 24 s on 16 vCPUs (AMD EPYC).", "Together these used 33 vCPU-minutes."]}}